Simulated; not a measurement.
{"formula": "NiIr3", "space_group": "I4/mmm", "property": "Mössbauer parameters", "of": {"nucleus": "193Ir"}, "method": {"name": "r²SCAN", "program": "dft", "known_error": "These runs use the DFT code's usual PAW data, as the ground state did."}, "notes": ["The hyperfine field rests on the calculated magnetic order, leaves out its orbital and dipolar parts, which can be as large, and isn't given as a value. It has hardly been tested at this nucleus, and may be several times off.", "Spin–orbit coupling is left out, which can move the gradients at and beside Ir. In our tests it moved some heavy elements' by next to nothing, and Bi's in Bi₂Se₃ by over half.", "The gradients are those of the magnetic state, whose order, uneven filling of the orbitals or slight distortion can give a site a gradient or an asymmetry that the structure's symmetry forbids.", "The line was fitted to shifts from −2.26 to +0.26 mm/s, so one outside that range may be further off.", "The remaining notes are on the crystal's structure and ground state.", "r²SCAN can give a metal moments that are too large, or that the real one lacks, and can choose the wrong order."], "structure": {"cell": {"a": 3.769, "c": 7.561}, "sites": [["Ni", "2a", 0, 0, 0], ["Ir", "2b", 0, 0, 0.5], ["Ir", "4d", 0, 0.5, 0.25]], "relaxed_in": "r²SCAN", "starting_structure": "a calculated one from the Materials Project"}, "values": {"sites": {"Ir1": {"isomer_shift_mm_per_s": 0.29, "quadrupole_splitting_mm_per_s": -1.08, "Vzz_1e21_V_per_m2": -7.0, "asymmetry": 0, "Vzz_axis": "along c", "contact_hyperfine_field_T": null}, "Ir2": {"isomer_shift_mm_per_s": 0.38, "quadrupole_splitting_mm_per_s": 0.49, "Vzz_1e21_V_per_m2": 3.19, "asymmetry": 0, "Vzz_axis": "along c", "contact_hyperfine_field_T": null}}, "mean_isomer_shift_mm_per_s": 0.35}, "ground_state": {"method": "r²SCAN", "program": "dft", "energy_above_hull_meV_per_atom": 18, "magnetic_order": "ferromagnetic"}, "notes_on_the_results": {"notes": ["The parameters are for atoms at rest. Velocities are for the γ ray of 73 keV. The splitting has the sign of eQVzz, for the ground level's tabulated quadrupole moment Q of +751 mb (Stone, IAEA, INDC(NDS)-0833, 2021). A site's number counts its element's sites in the structure's order.", "At Ir1 the calculation gives a contact hyperfine field of −31.9 T, counted as positive along the crystal's net spin moment.", "At Ir2 the calculation gives a contact hyperfine field of −13.2 T, counted as positive along the crystal's net spin moment.", "By Löwdin's projections in the DFT code, Ir1's d orbitals hold 7.87 electrons, and dxy + dx²−y² − (dxz + dyz)/2 − dz² is +0.07, with z along the axis of Vzz; Ir2's d orbitals hold 7.92 electrons, and dxy + dx²−y² − (dxz + dyz)/2 − dz² is −0.03, with z along the axis of Vzz. These counts move charge from anions to cations, so they compare only between sites with like neighbours, and to about 0.03 electron. A positive imbalance makes Vzz more positive, but uneven p orbitals, which aren't counted, often outweigh it.", "The isomer shift is against Ir metal, from the density at the nucleus by a straight line that is fitted to the measured shifts of 7 sites. So few sites make the known error itself unsure, and five of them are complex ions, which we calculated in salts of our own choice."]}, "run_times": {"this_property": ["r²SCAN single point with electric field gradients (4 atoms, 18,000 k-points, spin-polarised): 98 s on 16 vCPUs (Intel Xeon).", "r²SCAN single point with electric field gradients on a coarser k-mesh as a check (4 atoms, 7,776 k-points, spin-polarised): 3.3 min on 4 vCPUs (Intel Xeon).", "r²SCAN single point (4 atoms, 4,800 k-points, spin-polarised): 89 s on 4 vCPUs (AMD EPYC).", "Together these used 45 vCPU-minutes."]}}